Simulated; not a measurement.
{"formula": "Sr4Ti3MoO12", "space_group": "C2/m", "property": "relaxed structure and formation energy", "method": {"name": "r²SCAN+U (U = 1.4 eV on Ti and 2.7 eV on Mo)", "program": "dft", "known_error": "On oxides and halides with a U in our tests, it missed measured formation enthalpies by 0.03 eV per atom and volumes by 1% on average. Its competing phases and elements may have used any of our builds. Put on one zero, their energies agreed within 0.13 meV per atom in nine of ten, but about one magnetic run in fifty ended in another state."}, "notes": ["A learned potential took the relaxation's first steps, and DFT finished it. No distortion of lower symmetry was looked for, except any that an order of spins or orbitals brings, so the crystal may be unstable against one.", "The hull is built from a list of measured and predicted phases of these elements, in the same method. Most of those were relaxed by a learned potential and then loosely by DFT, which in a few left the potential's cell as it was.", "The energies of the metals with a U, and of O₂, F₂ and Cl₂, each have a shift that is fitted to measured formation enthalpies.", "A label such as Sr1 counts that element's sites, in the structure's order.", "The formation energy is relative to fcc Sr (ferromagnetic in r²SCAN, unlike the real metal; the moments lower that metal by about 8 meV per Sr atom), Ti's fitted energy, Mo's fitted energy and O₂'s fitted energy.", "Our list of phases has no other structure of this formula, so none was compared.", "The gap in r²SCAN+U may be too narrow, but a U on Mo or W can also open a gap in a crystal that is really a metal.", "r²SCAN+U can choose the wrong magnetic order, or give one to a crystal that really has none.", "With a U, an order of the d orbitals can distort a crystal far more than it really does."], "caution": "Some of these results are doubtful; see the notes after them.", "structure": {"cell": {"a": 7.919, "b": 11.104, "c": 6.819, "beta": 125.48}, "sites": [["Sr", "2a", 0, 0, 0], ["Sr", "2b", 0, 0.5, 0], ["Sr", "4f", 0.25, 0.25, 0.5], ["Ti", "2c", 0, 0, 0.5], ["Ti", "4e", 0.25, 0.25, 0], ["Mo", "2d", 0, 0.5, 0.5], ["O", "4g", 0, 0.2405, 0], ["O", "4i", 0.2317, 0, 0.4801], ["O", "8j", 0.1159, 0.3739, 0.7519], ["O", "8j", 0.1356, 0.1261, 0.7519]], "relaxed_in": "r²SCAN+U (U = 1.4 eV on Ti and 2.7 eV on Mo)", "before_relaxation": {"source": "a calculated one from the Alexandria database", "space_group": "Im-3m", "cell": {"a": 7.951}, "sites": [["Sr", "8c", 0.25, 0.25, 0.25], ["Ti", "6b", 0, 0.5, 0.5], ["Mo", "2a", 0, 0, 0], ["O", "12d", 0.25, 0, 0.5], ["O", "12e", 0.2543, 0, 0]]}}, "values": {"formation_energy_eV_per_atom": -3.246, "energy_above_hull_meV_per_atom": 7, "band_gap_eV": 0.85, "density_g_per_cm3": 5.32, "volume_Å3_per_atom": 12.21, "magnetic_order": "antiferromagnetic", "kind_of_order_is_decided_in_this_method": true, "net_moment_μB_per_formula_unit": 0.0, "dimensions_of_bonding": 3, "is_polar": false, "nearest_neighbours_Å": {"Ti–O": 1.92, "Mo–O": 1.98, "Sr–O": 2.67}, "neighbours": {"Sr1, Sr2 and Sr3": "12 O at 2.67 to 2.89 Å [SrO₁₂ cuboctahedron]", "Ti1 and Ti2": "6 O at 1.92 to 1.98 Å [TiO₆ octahedron]", "Mo": "6 O (4 at 1.98 and 2 at 2.05 Å) [MoO₆ octahedron]", "O1 and O4": "2 Ti at 1.95 to 1.98 Å (174 to 176° apart) and 4 Sr at 2.67 to 2.88 Å", "O2 and O3": "1 Ti at 1.92 to 1.95 Å, 1 Mo at 1.98 to 2.05 Å (Ti–O–Mo 174 to 175°) and 4 Sr at 2.67 to 2.89 Å"}, "shortest_distances_of_other_pairs_Å": {"Sr–Ti": 3.41, "Sr–Mo": 3.41, "Sr–Sr": 3.93, "Ti–Ti": 3.93, "Ti–Mo": 3.93}, "lowest_mixture_of_other_formulas": [{"formula": "SrTiO3", "space_group": "I4/mcm", "share_of_atoms": 0.75, "formation_energy_eV_per_atom": -3.459, "structure_is_from": "the Materials Project"}, {"formula": "SrMoO3", "space_group": "P-1", "share_of_atoms": 0.25, "formation_energy_eV_per_atom": -2.637, "structure_is_from": "the Materials Project"}], "energy_above_that_mixture_meV_per_atom": 7}, "notes_on_the_results": {"notes": ["The crystal's relaxation began in space group Im-3m with 20 atoms in the primitive cell, and didn't keep that symmetry.", "Through its 12 O, each Sr shares faces with 6 Sr, 6 Ti and 2 Mo, and corners with 12 Sr. Through its 6 O, each Ti shares faces with 8 Sr, and corners with 4 Ti (Ti–O–Ti 174 to 176°) and 2 Mo. Through its 6 O, Mo shares faces with 8 Sr, and corners with 6 Ti.", "Occupations of the d shells' natural orbitals, out of 1 for each spin, with U = 2.7 eV on Mo and 1.4 eV on Ti: Ti2, majority 0.29, 0.28, 0.21, 0.19, 0.17 and minority 0.29, 0.28, 0.19, 0.18, 0.17; Ti1, 0.29, 0.28, 0.20, 0.19, 0.17 in both spins; Mo, majority 0.95 × 2, 0.37, 0.34, 0.30 and minority 0.34, 0.32, 0.24, 0.20 × 2.", "The electrons with a U may settle in several states, and this is the lowest that a search found in this cell. The orbitals with a U have less symmetry than the starting structure, and the atoms were free to follow.", "Whether the band gap is direct is left open, since the calculated cell, of 40 atoms, is nearly 8 copies of a smaller one, whose bands it folds together."]}, "run_times": {"relaxation_and_ground_state": ["The learned potential PET-MAD, first guess at the structure, which DFT may not use (20 atoms): 9 s on 4 vCPUs (AMD EPYC).", "r²SCAN+U single point, 2 runs (20 atoms, 32 k-points, spin-polarised): 22 to 32 s each on 4 vCPUs (AMD EPYC).", "r²SCAN+U search for the lowest filling of the orbitals, 2 runs (20 atoms, 3×3×3 k-mesh, spin-polarised, light settings): 3.4 min each on 4 vCPUs (AMD EPYC).", "r²SCAN+U search for the lowest filling of the orbitals (40 atoms, 8 k-points, spin-polarised, light settings): 21 s on 16 vCPUs (AMD EPYC).", "r²SCAN+U single point, 9 runs (20 atoms): from 16 s to 30 s (both of those: 32 k-points, spin-polarised) on 4 vCPUs (AMD EPYC), summing to 3.5 min.", "r²SCAN+U single point, 13 runs (spin-polarised): from 11 s (20 atoms, 72 k-points, light settings) to 38 s (40 atoms, 48 k-points, light settings) on 16 vCPUs (AMD EPYC), summing to 4.1 min.", "r²SCAN+U relaxation, 6 runs (spin-polarised): from 15 s (20 atoms, 80 k-points, 2 steps) to 2.6 min (40 atoms, 90 k-points, 5 steps) on 16 vCPUs (AMD EPYC), summing to 4.8 min.", "r²SCAN+U single point with band energies, 2 runs (40 atoms, 90 k-points, spin-polarised): 1.7 min (bands at 68 k-points) and 3.1 min (bands at 181 k-points) on 16 vCPUs (AMD EPYC).", "Together these used 4.5 vCPU-hours."]}}